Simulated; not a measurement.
{"formula": "Ag12AlSn3", "space_group": "P4/mmm", "property": "Bader charges", "method": {"name": "r²SCAN, with Bader's analysis of the density", "program": "our DFT code", "known_error": "In our tests on over 100 crystals, our DFT code's and VASP's mean charges of an element differed by 0.01 e in the median, and by about 0.3 e at most, in perchlorates, where our DFT code's match a calculation with all the electrons."}, "notes": ["Sites are numbered by element in the order of the structure's list, and are given only where an element's atoms differ by 0.05 e or more.", "A Bader charge is not an oxidation state: in a salt it's usually smaller, and in an alloy it also counts how the atoms share the space.", "Our own script averages the atoms' charges, and gives any maximum of the density on a bond between two like atoms of a non-metal or metalloid to those atoms.", "Electrons between the atoms, as in an electride, count as an atom's unless the density has a maximum there.", "The values leave out spin–orbit coupling.", "The remaining notes are on the crystal's structure and ground state.", "r²SCAN puts grey tin, the reference for Sn, about 0.1 eV per atom too far below white tin, the metal (against the real difference in Mehl et al., arXiv:2010.07168). So a metal's formation energy can be about 0.1 eV too high for each Sn atom, as our fit to measured intermetallics also finds, with a wide scatter. That changes its energy above the hull only where elemental Sn is a competing phase."], "values": {"mean_charges_e": {"Ag": -0.15, "Al": 0.99, "Sn": 0.25}, "charges_of_unlike_sites_e": {"Ag1": -0.21, "Ag2": -0.09, "Ag3": -0.09, "Ag4": -0.23, "Ag5": -0.08}, "mean_basin_volumes_Å3": {"Ag": 18.2, "Al": 12.3, "Sn": 20.6}}, "structure": {"cell": {"a": 4.189, "c": 16.687}, "sites": [["Ag", "1a", 0, 0, 0], ["Ag", "1b", 0, 0, 0.5], ["Ag", "2g", 0, 0, 0.2436], ["Ag", "4i", 0, 0.5, 0.1155], ["Ag", "4i", 0, 0.5, 0.3717], ["Al", "1c", 0.5, 0.5, 0], ["Sn", "1d", 0.5, 0.5, 0.5], ["Sn", "2h", 0.5, 0.5, 0.2443]], "relaxed_in": "r²SCAN", "starting_structure": "a calculated one from the Alexandria database"}, "ground_state": {"method": "r²SCAN", "program": "our DFT code", "energy_above_hull_meV_per_atom": 51, "magnetic_order": "none"}, "run_times": {"this_property": ["Our DFT code, r²SCAN single point with Bader charges (16 atoms, 726 k-points): 42 s on 16 vCPUs (Intel Xeon)."]}}